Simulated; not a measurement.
{"formula": "MgZnNiTi3O9", "space_group": "P3", "property": "lattice thermal conductivity", "of": {"temperature_K": 600}, "method": {"name": "the phonons' Boltzmann equation with three-phonon, four-phonon and isotope scattering but none by spins, and wave-like tunnelling between branches, on forces from r²SCAN+U", "program": "The DFT code, phono3py 4.13 and FourPhonon 1.3, with our own scripts for the force constants", "known_error": "In our test of r²SCAN near 300 K on 7 crystals with such strongly damped phonons, it was typically a factor of 1.4 from the measured value, and mostly too low. None of those was a metal or a magnet, or held hydrogen."}, "notes": ["Mg and Zn are ordered here on sites with like surroundings, over which a real sample may mix them at random. The conductivity is the ordered model's. Scattering by disorder is left out, so the disordered alloy's may be several times lower, above all where it mixes unlike masses.", "The conductivity is a mean over directions, for the perfect lattice as it is at 0 K, whether or not that survives to this temperature.", "The force constants were fitted to the forces in 92 randomly displaced supercells, with Born charges found by perturbation theory with PBEsol+U, on the crystal as relaxed in that, with a U of 6.2 eV on Ni.", "The forces are those of the ferrimagnetic state that was calculated, at 0 K. Heat that the spins carry is left out, and so is their scattering of phonons. That scattering would lower the lattice's part, above all where the spins are disordered. In our test at 300 K, MnF₂, MnO and MnTe, and NiO and Fe₂O₃ with a U, came out at 0.7 to 1.4 times their measured conductivities, but Cr₂O₃ at 3.4 times.", "The strongest bonds set the cubic forces' share, which says little of a loosely held atom.", "The carriers' medians are weighted by the heat that each mode carries, and that of the free path needn't be the product of the other two. These medians follow whichever modes still carry the heat, so more scattering can raise them.", "Branches are counted from the lowest at each wavevector.", "The phonons' mesh has 147 wavevectors, and a listed mode's share of the heat is that of all its equivalent wavevectors together. The modes nearest Γ also stand for the longer waves that the mesh misses, so their shares, and those of the lowest frequencies, depend on the mesh.", "Tunnelling between branches is in the conductivity, and is left out of the shares of the heat and of the medians.", "An element's sites are numbered in the order in which the structure lists them.", "The heat capacity and the diffusivity too are the vibrations' alone.", "Wavevectors q are in the reciprocal axes of the conventional cell.", "The remaining notes are on the crystal's structure and ground state.", "In our tests on oxides of divalent Mn or Ni, the gap in r²SCAN with a U was mostly too narrow, by up to 1.8 eV.", "r²SCAN+U can choose the wrong magnetic order, or give one to a crystal that really has none."], "caution": "Some of these results are doubtful; see the notes after them.", "structure": {"cell": {"a": 5.058, "c": 13.861}, "sites": [["Mg", "1a", 0, 0, 0], ["Mg", "1b", "1/3", "2/3", 0.3322], ["Zn", "1a", 0, 0, 0.7125], ["Zn", "1c", "2/3", "1/3", 0.6578], ["Ni", "1b", "1/3", "2/3", 0.0379], ["Ni", "1c", "2/3", "1/3", 0.3705], ["Ti", "1a", 0, 0, 0.2089], ["Ti", "1a", 0, 0, 0.4971], ["Ti", "1b", "1/3", "2/3", 0.5406], ["Ti", "1b", "1/3", "2/3", 0.8325], ["Ti", "1c", "2/3", "1/3", 0.1638], ["Ti", "1c", "2/3", "1/3", 0.8743], ["O", "3d", 0.0175, 0.6473, 0.9338], ["O", "3d", 0.0201, 0.7049, 0.5988], ["O", "3d", 0.0357, 0.3522, 0.4397], ["O", "3d", 0.3141, 0.0166, 0.1071], ["O", "3d", 0.3518, 0.3141, 0.2665], ["O", "3d", 0.3705, 0.0176, 0.7746]], "relaxed_in": "r²SCAN+U (U = 2.4 eV on Ni and 1.4 eV on Ti)", "starting_structure": "a calculated one from the Materials Project"}, "values": {"conductivity_W_per_m_K": 3.3, "conductivity_by_axis_W_per_m_K": {"a": 3.2, "b": 3.2, "c": 3.4}, "isotopically_pure_conductivity_W_per_m_K": 3.3, "conductivity_in_100_nm_grains_W_per_m_K": 2.8, "conductivity_by_axis_within_one_100_nm_grain_W_per_m_K": {"a": 2.9, "b": 2.9, "c": 2.6}, "frequency_below_which_heat_is_carried_in_100_nm_grains_cm-1": {"50%": 86, "90%": 251}, "percent_of_heat_by_the_lowest_three_branches_in_100_nm_grains": 53, "lattice_thermal_diffusivity_mm2_per_s": 0.88, "isochoric_heat_capacity_MJ_per_m3_K": 3.73, "heat_carriers": {"median_free_path_nm": 16, "median_speed_km_per_s": 4.1, "median_lifetime_ps": 3.2, "percent_of_heat_capacity_that_carries_half_the_heat": 0.44}, "frequency_below_which_heat_is_carried_cm-1": {"50%": 81, "90%": 188}, "percent_of_heat_by_frequency_cm-1": {"0 to 50": 14, "50 to 100": 58, "100 to 150": 15, "150 to 200": 4, "200 to 250": 2, "250 to 300": 1, "300 to 350": 1, "350 to 400": 1, "400 to 450": 1, "over 450": 4}, "percent_of_heat_by_branch": {"1": 16, "2": 29, "3": 8, "4": 8, "5": 21, "6": 1, "7 to 90": 16}, "modes_that_carry_the_most_heat": [{"branch": 5, "at": "q = (0, 0, 1/3)", "equivalent_wavevectors": 2, "frequency_cm-1": 61, "speed_km_per_s": 7.5, "lifetime_ps": 15, "percent_of_heat": 11.3}, {"branch": 2, "at": "q = (1/7, 0, 0)", "equivalent_wavevectors": 6, "frequency_cm-1": 47, "speed_km_per_s": 4.2, "lifetime_ps": 8.9, "percent_of_heat": 8.1}, {"branch": 2, "at": "q = (1/7, 0, 1/3)", "equivalent_wavevectors": 6, "frequency_cm-1": 61, "speed_km_per_s": 4.2, "lifetime_ps": 9.9, "percent_of_heat": 7.3}, {"branch": 2, "at": "q = (0, 1/7, 1/3)", "equivalent_wavevectors": 6, "frequency_cm-1": 58, "speed_km_per_s": 4.3, "lifetime_ps": 7.3, "percent_of_heat": 5.6}, {"branch": 5, "at": "q = (0, 1/7, 1/3)", "equivalent_wavevectors": 6, "frequency_cm-1": 106, "speed_km_per_s": 7.2, "lifetime_ps": 2.3, "percent_of_heat": 4.9}, {"branch": 1, "at": "q = (1/7, 0, 1/3)", "equivalent_wavevectors": 6, "frequency_cm-1": 59, "speed_km_per_s": 4.2, "lifetime_ps": 6.8, "percent_of_heat": 4.8}, {"branch": 1, "at": "q = (1/7, 0, 0)", "equivalent_wavevectors": 6, "frequency_cm-1": 41, "speed_km_per_s": 3.9, "lifetime_ps": 5.0, "percent_of_heat": 3.9}, {"branch": 3, "at": "q = (1/7, 0, 0)", "equivalent_wavevectors": 6, "frequency_cm-1": 89, "speed_km_per_s": 5.5, "lifetime_ps": 2.2, "percent_of_heat": 3.5}], "heat_capacity_weighted_anharmonic_linewidth_percent_of_frequency": 5.5, "cubic_forces_at_classical_thermal_displacements_percent_of_harmonic": 21, "four_phonon_percent_of_heat_carrying_phonons_scattering": 13, "tunnelling_percent_of_conductivity": 34}, "ground_state": {"method": "r²SCAN+U", "program": "dft", "energy_above_hull_meV_per_atom": 12, "magnetic_order": "ferrimagnetic", "kind_of_order_is_decided_in_this_method": false}, "notes_on_the_results": {"notes": ["The conductivity would be 10% higher without four-phonon scattering, and unchanged in the relaxation-time approximation.", "Our own correction for the longest sound waves, which phono3py's mesh samples poorly, gives 14% of the conductivity.", "The grains' walls are taken to scatter every phonon. The conductivity in grains includes 1.1 W/(m K) of tunnelling, which was calculated again with the walls' scattering added to the modes' widths. The values by axis within one grain include tunnelling.", "Tunnelling isn't calculated again for the mean values without four-phonon scattering and with one isotope of each element, but is held at 1.1 W/(m K).", "By the fitted force constants, the lowest optical mode at Γ is 83 cm⁻¹, moving the atoms mostly perpendicular to c, with 39% of its kinetic energy on Ti (11% on Ti6 and 11% on Ti2), 33% on O, 13% on Ni and 10% on Zn; and the lowest mode of the waves that double the cell, at A, is 41 cm⁻¹, moving the atoms mostly perpendicular to c, with 35% of its kinetic energy on Ti, 35% on O and 19% on Ni. A mode can be low because its atoms are heavy, so these shares needn't show which atom is held most loosely.", "At 600 K its phonons are strongly damped. Heat then also shifts their frequencies, which is left out, and can change the value by a third or more.", "A separate calculation of its harmonic spectrum, by frozen waves, found no imaginary mode at its own wavevectors.", "The remaining notes are on the crystal's structure and ground state.", "The magnetic order is undecided, since the lowest states are too close to rank with confidence. Its opposed Ni moments are equal, as in an antiferromagnet, and it counts as ferrimagnetic only because no symmetry relates their sites."]}, "run_times": {"this_property": ["Drawing of randomly displaced supercells: 5 s on 4 vCPUs (AMD EPYC).", "r²SCAN+U single point, 54 runs (spin-polarised): from 57 s (90 atoms, 3 k-points) to 7.8 min (120 atoms, 6 k-points) on 4 vCPUs, summing to 2.3 h.", "r²SCAN+U single point, 36 runs (spin-polarised): from 21 s (90 atoms, 3 k-points) to 94 s (150 atoms, 2×2×2 k-mesh) on 16 vCPUs, summing to 29 min.", "r²SCAN+U single point, 6 runs (spin-polarised): from 4 s (150 atoms, 2 k-points) to 5 s (150 atoms, 3 k-points) on one H100 GPU, summing to 29 s.", "PBEsol+U single point (30 atoms, 36 k-points, spin-polarised): 16 s on 4 vCPUs (AMD EPYC).", "PBEsol+U single point (30 atoms, 144 k-points, spin-polarised): 21 s on 16 vCPUs (AMD EPYC).", "PBEsol+U relaxation (30 atoms, 36 k-points, spin-polarised, 6 steps): 17 s on 16 vCPUs (AMD EPYC).", "PBEsol+U single point with band energies, 2 runs (30 atoms, 144 k-points, spin-polarised): 36 s (bands at 51 k-points) and 38 s (bands at 43 k-points) on 16 vCPUs (AMD EPYC).", "PBEsol+U DFPT permittivity and Born charges with their ground state (30 atoms, 36 k-points, further k-points of its own for the field's response, spin-polarised): 4.8 min on 4 vCPUs (Intel Xeon Platinum 8488C).", "phono3py and FourPhonon, phonon Boltzmann transport with three-phonon scattering and randomly sampled four-phonon processes, after a fit of force constants to given forces (30 atoms, 147 three-phonon q-points): 14 min on 16 vCPUs (AMD EPYC).", "Together these used 22 vCPU-hours and 29 s of an H100."]}}